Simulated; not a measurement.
{"formula": "K2NaBO3", "space_group": "C2", "property": "electric field gradients and quadrupole couplings", "method": {"name": "r²SCAN", "program": "dft", "known_error": "In our tests on 74 crystals, 83 quadrupole couplings of various elements lay typically 10% from the measured ones, and within 25% four times in five, though small ones can be far off."}, "notes": ["The gradients are for atoms at rest. Vzz is the tensor's principal value of largest size. A coupling is the size of eQVzz/h, for the isotope's tabulated quadrupole moment Q (Stone, IAEA, INDC(NDS)-0833, 2021). A site's number counts its element's sites in the structure's order.", "The remaining notes are on the crystal's structure and ground state.", "The gap in r²SCAN is typically 20 to 30% too narrow, by our tests."], "caution": "The crystal's structure or ground state is in some doubt; see the notes after the results.", "structure": {"cell": {"a": 9.371, "b": 6.473, "c": 7.243, "beta": 101.33}, "sites": [["K", "2a", 0, 0, 0], ["K", "2b", 0, 0.3367, 0.5], ["K", "4c", 0.1713, 0.81, 0.6399], ["Na", "4c", 0.138, 0.4866, 0.9301], ["B", "4c", 0.1955, 0.737, 0.2384], ["O", "4c", 0.0732, 0.6172, 0.2437], ["O", "4c", 0.2114, 0.9354, 0.3112], ["O", "4c", 0.196, 0.1595, 0.8494]], "relaxed_in": "r²SCAN", "starting_structure": "a calculated one from the Open Quantum Materials Database"}, "values": {"sites": {"K1": {"Vzz_1e21_V_per_m2": 3.74, "asymmetry": 0.27, "isotope": "39K", "quadrupole_coupling_size_MHz": 5.45, "highest_NQR_line_MHz": 2.76}, "K2": {"Vzz_1e21_V_per_m2": -2.39, "asymmetry": 0.3, "isotope": "39K", "quadrupole_coupling_size_MHz": 3.48, "highest_NQR_line_MHz": 1.76}, "K3": {"Vzz_1e21_V_per_m2": 3.12, "asymmetry": 0.48, "isotope": "39K", "quadrupole_coupling_size_MHz": 4.55, "highest_NQR_line_MHz": 2.36}, "Na": {"Vzz_1e21_V_per_m2": 2.11, "asymmetry": 0.25, "isotope": "23Na", "quadrupole_coupling_size_MHz": 5.31, "highest_NQR_line_MHz": 2.68}, "B": {"Vzz_1e21_V_per_m2": 2.6, "asymmetry": 0.06, "Vzz_axis": "at 89° to its shortest bond (to O)", "isotope": "11B", "quadrupole_coupling_size_MHz": 2.55, "highest_NQR_line_MHz": 1.28}, "O1": {"Vzz_1e21_V_per_m2": -5.81, "asymmetry": 0.63, "isotope": "17O", "quadrupole_coupling_size_MHz": 3.6, "highest_NQR_line_MHz": 1.01}, "O2": {"Vzz_1e21_V_per_m2": -6.03, "asymmetry": 0.72, "isotope": "17O", "quadrupole_coupling_size_MHz": 3.73, "highest_NQR_line_MHz": 1.03}, "O3": {"Vzz_1e21_V_per_m2": -6.57, "asymmetry": 0.39, "isotope": "17O", "quadrupole_coupling_size_MHz": 4.07, "highest_NQR_line_MHz": 1.19}}}, "ground_state": {"method": "r²SCAN", "program": "dft", "energy_above_hull_meV_per_atom": 16, "magnetic_order": "none"}, "notes_on_the_results": {"notes": ["Among the atoms of B, Vzz lies along 2 different directions.", "By Löwdin's projections, B's p orbital along the axis of Vzz holds 0.64 electrons, and the two across it 0.66 each on average. These counts move charge from anions to cations, so they compare only between sites with like neighbours, and to about 0.03 electron. In our tests an imbalance of under 0.2 electron followed the gradient poorly.", "The remaining notes are on the crystal's structure and ground state.", "The crystal's relaxation moved far from the starting structure."]}, "run_times": {"this_property": ["r²SCAN single point with electric field gradients (14 atoms, 192 k-points): 45 s on 4 vCPUs (Intel Xeon).", "r²SCAN single point (14 atoms, 192 k-points): 27 s on 4 vCPUs (AMD EPYC).", "Together these used 4.8 vCPU-minutes."]}}